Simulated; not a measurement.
{"material": "amorphous Sb₅₂Te₄₈", "family": "selector and phase-change alloys", "design": {"base": "Te", "second": "Sb", "second_percent": 52, "third": null, "third_percent": 0, "fourth": null, "fourth_percent": 0}, "nominal_atomic_percent": {"Sb": 52.0, "Te": 48.0}, "method": "A learned potential (a NEP) cooled 6 melts of about 100 atoms (starting temperature 1200 K) at 2.1 to 6.3 K/ps, under 0.3 GPa, and another, PET-MAD, annealed them. r²SCAN+rVV10 then relaxed each glass's atoms and volume at 0 K. The melts were cooled under a load, which was chosen to bring six trial glasses near their measured densities. So fast a quench leaves more disorder than a real glass has, and the composition may really crystallise or unmix. The cells were relaxed in r²SCAN+rVV10 at one k-point, without spin, first by VASP and then more tightly by our DFT code, which moved a cell's atoms by up to 1.37 Å. The density, the neighbours, the spectrum and HSE06's levels are our DFT code's, of the cells as it left them. The moduli, the formation energy and any dielectric constant are VASP's, of the cells as VASP had left them. A cell counts as relaxed if no force is over 0.15 eV/Å. A learned potential proposes how the ions follow a strain or a field, and directions in which it slides are pinned. That can leave one cell's modulus a fifth too high. The moduli are Voigt's averages, an upper bound. Neighbours are counted within 0.4 Å of the sum of their covalent radii but not across four-membered rings, and their means are over the atoms. The mean bond length averages each kind of bond's median. The formation energy is from the elements' crystals and molecules, whose runs had their own cutoff and k-meshes, with no correction. The electrons' responses are plain r²SCAN's. The spectrum is our DFT code's, of independent electrons on a 2×2×2 mesh, with the empty bands raised by HSE06's shift. Tauc's line is fitted where α is 100,000 to 400,000 per cm. The index is at 1550 nm, from that spectrum alone. The index leaves out the defects' absorption, below the Tauc gap or under 0.25 eV in r²SCAN. A nearly gapless cell's index can be a fifth from the others'. The gap between a cell's HSE06 levels is left out where its gap at Γ in r²SCAN+rVV10 is under 0.25 eV, as such a cell may have a lower state with spin. In plain r²SCAN the mean gap of the cells whose HSE06 gaps are given is 0.45 eV at Γ, but 0.20 eV on the spectrum's mesh, so a gap at Γ can overstate a cell's band gap.", "check_against_measurements": {"summary": "Against measurements on chalcogenide films and glasses, this method's mean error, and its root-mean-square error in a change, were: density 3% low and 4% (32 cases, and 1 with no value); Young's modulus 14% low and 20% (32 cases); index 7% high and 11% (18 cases); dielectric constant κ 4% high and 24% (8 cases, and 2 with no value); Tauc gap 22% low and 29% (27 cases). Over amorphous materials of all sorts, they were 1% high and 2% for 50 bond lengths, and 1% high and 13% for 53 coordination numbers. Between like materials the Tauc gap did no better than predicting no change. There were too few cases to judge dielectric constant κ. No formation energy or thermal conductivity was compared. The check didn't have our DFT code's relaxation, spectra and levels, so the errors with those are untested.", "properties": {"density": {"bar": "met", "least_change_taken_as_resolved": "10%"}, "Young's modulus": {"bar": "missed, with an error in a change of 20%, against a bar of 13% and 44% for predicting no change", "least_change_taken_as_resolved": "22%"}, "refractive index": {"bar": "missed, with an error in a change of 11%, against a bar of 3.5% and 22% for predicting no change", "least_change_taken_as_resolved": "13%"}, "mean bond length": {"bar": "missed, with an error in a change of 2.7% among films, against a bar of 2% and 22% for predicting no change", "least_change_taken_as_resolved": "4%"}, "mean coordination number": {"bar": "missed, with an error in a change of 13% (15% among films), against a bar of 10% and 69% for predicting no change", "least_change_taken_as_resolved": "17%"}}, "failed": {"Tauc gap, between like materials": "an error in a change of 29%, against a bar of 9% and 24% for predicting no change"}}, "density_g_per_cm3": {"mean": 5.972, "standard_error": 0.043, "cells": 6}, "youngs_modulus_gpa": null, "refractive_index": {"mean": 5.414, "standard_error": 0.102, "cells": 6}, "tauc_gap_ev": {"mean": 0.433, "standard_error": 0.062, "cells": 6}, "mean_coordination": {"mean": 2.723, "standard_error": 0.028, "cells": 6}, "mean_bond_length_angstrom": {"mean": 2.895, "standard_error": 0.003, "cells": 6}, "formation_energy_ev_per_atom": {"mean": 0.03, "standard_error": 0.003, "cells": 6}, "reuss_lower_bound_on_youngs_modulus_gpa": null, "neighbours": {"Sb": {"Sb": {"number": 1.25, "median_distance_angstrom": 2.922}, "Te": {"number": 1.968, "median_distance_angstrom": 2.887}}, "Te": {"Sb": {"number": 2.132, "median_distance_angstrom": 2.887}, "Te": {"number": 0.056, "median_distance_angstrom": 2.899}}}, "spectrum": {"note": "Near and below the gap it includes the defect states that so fast a quench leaves. There one cell's transition can dominate, and so coarse a mesh can exaggerate it. Points that those lowest transitions dominate are left out.", "photon_energy_ev": [0.9, 1.4, 1.9, 2.4, 2.9, 3.4], "epsilon_2": [12.256, 19.588, 24.549, 25.208, 21.61, 17.303]}, "each_cells_hse06_gap_between_levels_at_gamma_ev": [null, 0.54, 0.578, 0.471, 0.757, 0.846], "hse06_shift_of_the_spectrum_ev": 0.222, "each_cells_refractive_index": [5.717, 5.21, 5.571, 5.48, 5.031, 5.517], "notes_on_the_results": {"why_null": "Values of youngs_modulus_gpa and reuss_lower_bound_on_youngs_modulus_gpa that aren't known to be sound are left out.", "remarks": ["6 of the 6 melts showed Bragg peaks at first, and ended amorphous only when cooled again, faster.", "Cell 1 gave no response to a field. As VASP had left it, its gap in r²SCAN is under 0.25 eV, which is too narrow for a finite field.", "Cell 2 gave no response to a field. As VASP had left it, its Born charges missed their sum rule by over 0.1 e an atom, as a stalled run's can, and it is left out.", "Cell 3 gave no response to a field. As VASP had left it, its gap in r²SCAN is under 0.25 eV, which is too narrow for a finite field.", "Cell 4 gave no response to a field. As VASP had left it, its gap in r²SCAN is under 0.25 eV, which is too narrow for a finite field.", "Cell 4 gave no elastic constants. They came out unstable, which this method's noise can cause.", "HSE06's highest filled and lowest empty levels at Γ may be a defect's.", "HSE06's shift is how much further apart it puts the six levels on each side of the gap, on average, than r²SCAN does.", "Tauc's line is fitted to the cells' mean r²SCAN spectrum of independent electrons, raised by HSE06's shift, where α is 100,000 to 400,000 cm⁻¹.", "The cells that have a spectrum have a mean density of 5.972 g/cm³.", "These cells' mean spectrum absorbs at the index's wavelength (α is about 80,000 cm⁻¹), so that figure is the real part."]}, "run_times": ["melt and quench on a learned NEP in LAMMPS, and an anneal on PET-MAD-S 1.6, 6 runs (100 atoms): 1,256 to 1,446 s each on 4 vCPUs (AMD EPYC, Intel Xeon).", "r²SCAN+rVV10 relaxation in our DFT code, 6 runs (100 atoms): 59 to 474 s each on 8 vCPUs (AMD EPYC, Intel Xeon).", "r²SCAN optical spectrum and HSE06 levels in our DFT code, 6 runs (100 atoms): 127 to 314 s each on 16 vCPUs (AMD EPYC, Intel Xeon)."]}